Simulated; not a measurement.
{"formula": "Ca2PF", "space_group": "Pmmn", "property": "band gap under pressure", "method": {"name": "r²SCAN, from cells of slightly less and more volume with the shape and atoms relaxed, at 0 K", "program": "dft", "known_error": "In our tests of r²SCAN on nine mostly stiff crystals without moments, the gap's dE/d ln V was on average 1.0 eV from the measured one and its dE/dP 7 meV per GPa, though a soft crystal's error per GPa can be many times that."}, "notes": ["The remaining notes are on the crystal's structure and ground state.", "The gap in r²SCAN is typically 20 to 30% too narrow, by our tests."], "values": {"gap_slope_with_pressure_meV_per_GPa": -32.5, "gap_slope_with_log_volume_eV": 1.93, "least_direct_gap_slope_with_log_volume_eV": 1.87, "hydrostatic_bulk_modulus_GPa": 59.3}, "structure": {"origin_choice": 2, "cell": {"a": 3.884, "b": 4.278, "c": 10.206}, "sites": [["Ca", "2a", 0.25, 0.25, 0.1112], ["Ca", "2b", 0.25, 0.75, 0.3855], ["P", "2a", 0.25, 0.25, 0.8228], ["F", "2a", 0.25, 0.25, 0.4709]], "relaxed_in": "r²SCAN", "starting_structure": "a calculated one from the Alexandria database"}, "ground_state": {"method": "r²SCAN", "program": "dft", "energy_above_hull_meV_per_atom": 23, "band_gap_eV": 1.44, "magnetic_order": "none"}, "notes_on_the_results": {"notes": ["With 2% less and more volume (steps of 0.02 in ln V), and the shape and atoms relaxed, the pressure changes by +1.23 and −1.14 GPa, which is a bulk modulus of 59.3 GPa. Each 1% of volume changes a by 0.33%, b by 0.26% and c by 0.41%.", "The r²SCAN gap changes by −40 meV when squeezed and by +38 meV when stretched, so dE/d ln V is 1.93 eV and dE/dP is −32.5 meV per GPa.", "The least direct gap changes by −38 meV when squeezed and by +36 meV when stretched, so its dE/d ln V is 1.87 eV and its dE/dP is −31.6 meV per GPa."]}, "run_times": {"this_property": ["r²SCAN relaxation in a fixed cell, 6 runs (8 atoms, 240 k-points): from 6 s (1 step) to 8 s (4 steps) on 16 vCPUs (AMD EPYC), summing to 43 s.", "r²SCAN single point with band energies, 3 runs (8 atoms, 60 k-points): from 10 s (bands at 48 k-points) to 10 s (bands at 49 k-points) on 4 vCPUs (AMD EPYC), summing to 30 s.", "Together these used 13 vCPU-minutes."]}}